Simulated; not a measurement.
{"formula": "Cs2RbAg3Bi2", "space_group": "R-3m", "property": "refractive index and optical absorption", "method": {"name": "r²SCAN+rVV10 by independent particles, moved to HSE06's gap, without excitons, local fields, phonons or spin–orbit coupling", "program": "dft", "known_error": "In our tests on 54 crystals with direct gaps over 1.2 eV, it missed the refractive index measured below the gap by 3% on average, while Abbe numbers were about a quarter too high, and absorption near the edge was often only half the measured."}, "notes": ["If p, d or f levels of Bi form a band edge, spin–orbit coupling mixes them, which can brighten a weak or forbidden transition, though not one that parity forbids.", "The onsets share the error of HSE06's gap. In our tests on 56 compounds of Tl, Pb or Bi, HSE06 without spin–orbit coupling missed the measured gap by 0.5 eV on average, and was usually too wide.", "Coordinates of k are in the reciprocal axes of the conventional cell.", "The remaining notes are on the crystal's structure and ground state.", "The gap in r²SCAN+rVV10 is typically 20 to 30% too narrow, by our tests.", "With spin–orbit coupling a gap in r²SCAN+rVV10 is usually too narrow, so it needn't be nearer the real one than the gap without."], "caution": "Some of these results are doubtful; see the notes after them.", "structure": {"cell": {"a": 6.612, "c": 23.22}, "sites": [["Cs", "6c", 0, 0, 0.4161], ["Rb", "3a", 0, 0, 0], ["Ag", "9d", 0.5, 0, 0.5], ["Bi", "6c", 0, 0, 0.2541]], "relaxed_in": "r²SCAN+rVV10", "starting_structure": "a calculated one from the Open Quantum Materials Database"}, "values": {"refractive_index_at_long_wavelengths": 2.87, "electronic_permittivity": 8.24, "refractive_index_at_589_nm": 4.38, "refractive_index_at_589_nm_by_polarisation": {"across c": 4.07, "along c": 4.95}, "birefringence_at_long_wavelengths": 0.161, "birefringence_at_589_nm": 0.881, "abbe_number": null, "onset_of_direct_absorption_at_1_per_μm_eV": 2.04, "onset_above_band_gap_eV": 0.44, "onset_of_direct_absorption_at_10_per_μm_eV": 2.13, "direct_absorption_at_589_nm_per_μm": 4.8, "efficiency_of_an_ideal_solar_cell_0.5_μm_thick_by_direct_absorption_percent": 16.9}, "ground_state": {"method": "r²SCAN+rVV10", "program": "dft", "energy_above_hull_meV_per_atom": 40, "magnetic_order": "none"}, "notes_on_the_results": {"notes": ["Every transition is moved up by 0.26 eV, which makes the least direct gap 1.96 eV, as in HSE06. The band gap in HSE06 is 1.60 eV, and without phonons nothing is absorbed between the two.", "The transition across r²SCAN+rVV10's least direct gap, at the zone-boundary point k = (0, 0.5, 1), is weak: its Kane energy 2|p|²/m is 0.76 eV, as a mean over polarisations (0.96 across c and 0.34 along c). The first transition at that point whose mean Kane energy is 1 eV or more lies 0.45 eV higher.", "The polarisations' onsets lie close together: their spread, from where one reaches 1 per μm to where all do, is 0.06 eV.", "Up to 9 eV, the mean ε₂, smoothed by 0.1 eV, has peaks of 16 at 3.1 eV and 3.1 at 6.1 eV.", "Light of 589 nm lies above the direct gap, so the index there is the real part of a complex one, which we haven't tested and which can change fast with the wavelength. The mean index rises by 0.2819 from 656 to 486 nm, for an Abbe number of 12.1, which doesn't count, since the crystal absorbs at or near those wavelengths.", "Sunlight (AM1.5G) offers 25.6 mA/cm² above the band gap of 1.60 eV, of which a film 500 nm thick on a mirror, with no reflection at its front, absorbs 14.4 by direct transitions. With only the radiative loss of a perfect absorber with that gap, a film's efficiency would be 16.9%. With so indirect a gap a real film also absorbs with a phonon's help, as silicon does, and could be far more efficient.", "Spin–orbit coupling, which is left out, narrows the least direct gap by 0.29 eV, and may move the onsets by as much. The absorption at 589 nm could then be much stronger."]}, "run_times": {"this_property": ["HSE06 single point with band energies (8 atoms, 4×4×4 k-mesh, bands at 2 k-points): 27 s on 16 vCPUs (Intel Xeon).", "r²SCAN+rVV10 single point with independent-particle optics (8 atoms, 108 k-points, 107 bands, k·p interpolation between the k-points): 41 s on 4 vCPUs (Intel Xeon).", "r²SCAN+rVV10 single point with independent-particle optics (8 atoms, 108 k-points, 1 k-point for the optics, 18 empty bands): 25 s on 4 vCPUs (Intel Xeon).", "Together these used 12 vCPU-minutes."]}}